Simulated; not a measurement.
{"material": "amorphous Y₀.₆Be₀.₄O₁.₃ on GaN", "family": "amorphous insulators on GaN and silicon carbide", "design": {"channel": "GaN", "host": "Y", "guest": "Be", "share": 0.4, "nitrogen": 0}, "what": "one cell of amorphous Y₀.₆Be₀.₄O₁.₃", "formula": "Be20Y30O65", "method": "Quenched from the melt with the learned potential PET-MAD, which also gave the vibrations, and relaxed with its cell in r²SCAN (our DFT code). The gap with vibrations is from one snapshot, so its difference from the gap at rest is noisy. A gap is at Γ. It passes over one filled level for every 20 anions, and up to as many empty ones that are spread over fewer than ten atoms. The optical permittivity is from r²SCAN in VASP.", "check_against_measurements": {"summary": "Barriers for holes were compared with 18 photoemission values from three groups, mostly of simple oxides on GaN. A change of insulator within one group's values was 0.63 eV off, against 1.03 eV for predicting no change, but among the metal oxides alone it was hardly better than predicting no change. Barriers for electrons failed the same check (1.6 eV off, no better than no change), and oxynitrides, the interface's own dipole and the other properties are unchecked.", "properties": {"barrier for holes": {"bar": "missed, with an error in a change of 0.63 eV, where 0.5 was allowed and predicting no change gives 1.03", "least_change_taken_as_resolved": "0.65 eV"}}, "failed": {"barrier for electrons": "an error in a change of 1.63 eV, against a bar of 0.50 and 1.60 for predicting no change"}}, "known_limit": "Against 12 measured cases on GaN and SiC, ten of this method's conduction edges were within about 0.8 eV, as often high as low. MgO's was about 3 eV too low, and that of an oxide of Al and Ti 1.5 eV too high. So a change in the barrier for electrons between insulators was no better than predicting none.", "caveats": ["By our own rule, a cell is partly crystallised if its cations' strongest Bragg peak is over half a perfect crystal's. Glassy ones have 0.15 to 0.4 of it, and some lie between.", "The hybrid's gaps of these glasses can miss those of real films by about 2 eV either way. Silica's is 9.9 eV against a measured 8.9 (Afanas'ev and Stesmans, 2000), and MgO's barriers on GaN are 2.3 eV for holes and 0.1 for electrons, against a measured 1.2 and 2.8 (Supardan and colleagues, 2019)."], "quench_ps": 14.4, "partly_crystallised": false, "density_g_cm3": 4.388, "optical_permittivity_zz": 3.503, "gap_ev": {"r2scan": 4.335, "hse06": 5.377, "dielectric_dependent_pbe0": 6.442, "dielectric_dependent_pbe0_with_vibrations": 6.054}, "cations": {"Be": {"anions_around": 3.35, "median_bond_angstrom": 1.588}, "Y": {"anions_around": 6.533, "median_bond_angstrom": 2.318}}, "largest_force_left_ev_angstrom": 0.021, "structure_from_learned_potential": {"lattice_angstrom": [[11.381, 0.0, 0.0], [0.0, 11.381, 0.0], [0.0, 0.0, 11.381]], "sites_fractional": [["O", 0.5, 0.9352, 0.8456], ["Y", 0.5428, 0.8801, 0.2111], ["Y", 0.4158, 0.0674, 0.9673], ["O", 0.6579, 0.2309, 0.2639], ["Y", 0.7253, 0.1045, 0.431], ["O", 0.3653, 0.7866, 0.2438], ["Y", 0.8814, 0.8605, 0.2287], ["Be", 0.3103, 0.7474, 0.119], ["O", 0.2856, 0.276, 0.6574], ["O", 0.1318, 0.0525, 0.0936], ["O", 0.6223, 0.9754, 0.5693], ["O", 0.9561, 0.4672, 0.2373], ["O", 0.7016, 0.8104, 0.2792], ["O", 0.5695, 0.4973, 0.9492], ["O", 0.71, 0.7588, 0.5673], ["Y", 0.7128, 0.6642, 0.4011], ["Y", 0.4724, 0.2128, 0.3053], ["O", 0.9028, 0.2287, 0.136], ["O", 0.0963, 0.1474, 0.6853], ["Y", 0.9771, 0.1366, 0.2867], ["Y", 0.2135, 0.2456, 0.113], ["Be", 0.3029, 0.0345, 0.4467], ["Y", 0.6958, 0.94, 0.9372], ["Y", 0.3546, 0.7108, 0.425], ["Be", 0.4003, 0.3386, 0.8473], ["O", 0.6579, 0.1508, 0.7198], ["Be", 0.517, 0.5124, 0.8156], ["Be", 0.8993, 0.6, 0.2438], ["Be", 0.0573, 0.6669, 0.0902], ["Y", 0.4197, 0.4449, 0.0898], ["O", 0.8694, 0.2487, 0.4007], ["O", 0.0104, 0.7869, 0.5378], ["O", 0.0305, 0.9856, 0.8485], ["O", 0.0875, 0.5413, 0.0448], ["O", 0.8674, 0.5616, 0.9209], ["Be", 0.5454, 0.503, 0.3614], ["O", 0.4739, 0.7975, 0.598], ["O", 0.3469, 0.8839, 0.0479], ["O", 0.7443, 0.4067, 0.0697], ["Y", 0.142, 0.3139, 0.7964], ["O", 0.8073, 0.0371, 0.2765], ["Be", 0.1812, 0.2134, 0.5848], ["O", 0.1669, 0.506, 0.7485], ["O", 0.5236, 0.6336, 0.3862], ["Be", 0.5141, 0.0079, 0.49], ["O", 0.9148, 0.6765, 0.3606], ["O", 0.324, 0.3075, 0.3994], ["O", 0.6283, 0.7746, 0.0261], ["Y", 0.7305, 0.1333, 0.1243], ["Be", 0.9487, 0.6518, 0.8536], ["Be", 0.3406, 0.4242, 0.318], ["Be", 0.6761, 0.3575, 0.5085], ["O", 0.2899, 0.7627, 0.8254], ["O", 0.9571, 0.3453, 0.7619], ["O", 0.404, 0.0542, 0.5511], ["Y", 0.7378, 0.6183, 0.0552], ["O", 0.5453, 0.0192, 0.3594], ["Be", 0.1291, 0.0295, 0.7598], ["Y", 0.079, 0.9642, 0.5097], ["O", 0.3159, 0.6441, 0.61], ["O", 0.1297, 0.2484, 0.2874], ["Y", 0.9498, 0.4092, 0.0389], ["Y", 0.1106, 0.4371, 0.3504], ["O", 0.1922, 0.123, 0.4794], ["O", 0.3127, 0.0906, 0.3074], ["Y", 0.3514, 0.9263, 0.7028], ["Be", 0.005, 0.6745, 0.4607], ["O", 0.0397, 0.9492, 0.312], ["O", 0.3054, 0.393, 0.9315], ["O", 0.1022, 0.3306, 0.5331], ["O", 0.0771, 0.2736, 0.974], ["O", 0.4582, 0.4133, 0.7451], ["Y", 0.9355, 0.2435, 0.5906], ["O", 0.5909, 0.25, 0.4954], ["Be", 0.6714, 0.4028, 0.9557], ["O", 0.5063, 0.639, 0.7721], ["Y", 0.777, 0.3802, 0.2723], ["O", 0.7799, 0.3674, 0.5923], ["O", 0.2603, 0.419, 0.1978], ["Y", 0.9663, 0.1005, 0.9771], ["O", 0.851, 0.9574, 0.059], ["O", 0.9255, 0.688, 0.1304], ["O", 0.6636, 0.4595, 0.418], ["Y", 0.858, 0.836, 0.6481], ["O", 0.0664, 0.713, 0.877], ["Y", 0.2188, 0.5812, 0.9193], ["O", 0.8932, 0.0395, 0.5408], ["O", 0.7658, 0.1354, 0.9286], ["Be", 0.7115, 0.212, 0.8291], ["O", 0.3642, 0.6356, 0.0471], ["Y", 0.462, 0.7573, 0.9229], ["O", 0.4056, 0.2292, 0.1102], ["O", 0.5778, 0.0194, 0.0797], ["O", 0.4784, 0.4251, 0.2749], ["O", 0.2888, 0.5294, 0.3941], ["O", 0.1618, 0.7604, 0.1102], ["Y", 0.2183, 0.9317, 0.2328], ["Be", 0.6727, 0.0231, 0.6908], ["Y", 0.4817, 0.2291, 0.6583], ["Be", 0.2347, 0.2023, 0.3703], ["O", 0.2591, 0.0315, 0.8417], ["Be", 0.4337, 0.683, 0.6667], ["O", 0.4463, 0.2131, 0.8505], ["O", 0.089, 0.5787, 0.5021], ["Y", 0.1263, 0.6963, 0.6759], ["O", 0.2593, 0.8992, 0.4342], ["O", 0.1605, 0.9083, 0.6763], ["Y", 0.825, 0.4708, 0.741], ["Y", 0.2609, 0.4563, 0.5798], ["Be", 0.6032, 0.8359, 0.5866], ["O", 0.7565, 0.5723, 0.2342], ["O", 0.7097, 0.3485, 0.8415], ["Y", 0.1664, 0.8785, 0.9388], ["O", 0.7427, 0.9305, 0.7583], ["O", 0.9117, 0.6626, 0.7231]]}, "structure_after_r2scan": {"lattice_angstrom": [[11.497, -0.122, -0.402], [-0.122, 11.125, -0.022], [-0.402, -0.022, 11.518]], "sites_fractional": [["O", 0.4928, 0.9339, 0.8467], ["Y", 0.5364, 0.8895, 0.2062], ["Y", 0.4163, 0.0765, 0.9657], ["O", 0.6521, 0.2326, 0.2616], ["Y", 0.7236, 0.105, 0.4173], ["O", 0.3632, 0.7921, 0.25], ["Y", 0.8708, 0.8627, 0.2214], ["Be", 0.3156, 0.75, 0.1216], ["O", 0.2878, 0.2723, 0.6704], ["O", 0.1373, 0.034, 0.0831], ["O", 0.6318, 0.9782, 0.558], ["O", 0.9521, 0.4705, 0.2367], ["O", 0.696, 0.8236, 0.2836], ["O", 0.5685, 0.4948, 0.9503], ["O", 0.7198, 0.7598, 0.5686], ["Y", 0.7176, 0.6747, 0.3989], ["Y", 0.4695, 0.2153, 0.3112], ["O", 0.9178, 0.2171, 0.1335], ["O", 0.0959, 0.1459, 0.6806], ["Y", 0.9705, 0.141, 0.3031], ["Y", 0.2066, 0.2288, 0.1282], ["Be", 0.2999, 0.0332, 0.4511], ["Y", 0.6873, 0.943, 0.9312], ["Y", 0.3612, 0.7146, 0.4286], ["Be", 0.397, 0.3402, 0.8342], ["O", 0.649, 0.1457, 0.7206], ["Be", 0.5177, 0.5165, 0.8162], ["Be", 0.8997, 0.6055, 0.2395], ["Be", 0.0579, 0.666, 0.0909], ["Y", 0.4155, 0.4349, 0.0922], ["O", 0.8658, 0.2661, 0.3957], ["O", 0.9964, 0.7853, 0.549], ["O", 0.0284, 0.9817, 0.8379], ["O", 0.0857, 0.5386, 0.0458], ["O", 0.8664, 0.5529, 0.9243], ["Be", 0.547, 0.5085, 0.3657], ["O", 0.485, 0.8019, 0.5988], ["O", 0.3601, 0.8805, 0.0503], ["O", 0.7397, 0.3835, 0.0695], ["Y", 0.1431, 0.3078, 0.8037], ["O", 0.8022, 0.0447, 0.2648], ["Be", 0.1823, 0.212, 0.5898], ["O", 0.1706, 0.5048, 0.7476], ["O", 0.5276, 0.6404, 0.3912], ["Be", 0.516, 0.0098, 0.4879], ["O", 0.9134, 0.6832, 0.3562], ["O", 0.3294, 0.3088, 0.409], ["O", 0.633, 0.7742, 0.0235], ["Y", 0.7311, 0.1529, 0.1157], ["Be", 0.9492, 0.6402, 0.8575], ["Be", 0.3399, 0.4261, 0.3217], ["Be", 0.6752, 0.3568, 0.5031], ["O", 0.2846, 0.7567, 0.8303], ["O", 0.959, 0.3408, 0.7629], ["O", 0.4103, 0.0531, 0.5509], ["Y", 0.7358, 0.6144, 0.0445], ["O", 0.5356, 0.0215, 0.3567], ["Be", 0.13, 0.0271, 0.7568], ["Y", 0.0752, 0.9606, 0.5078], ["O", 0.3207, 0.654, 0.6142], ["O", 0.127, 0.2498, 0.295], ["Y", 0.9509, 0.4006, 0.0446], ["Y", 0.1107, 0.4424, 0.3552], ["O", 0.1958, 0.1213, 0.485], ["O", 0.3018, 0.0933, 0.3104], ["Y", 0.352, 0.9246, 0.7025], ["Be", 0.0006, 0.679, 0.4619], ["O", 0.0342, 0.9486, 0.3094], ["O", 0.3097, 0.3932, 0.921], ["O", 0.1096, 0.3329, 0.5326], ["O", 0.0801, 0.2684, 0.9778], ["O", 0.4525, 0.4221, 0.7354], ["Y", 0.9409, 0.2509, 0.5846], ["O", 0.5854, 0.2503, 0.4898], ["Be", 0.6633, 0.3941, 0.9536], ["O", 0.5135, 0.647, 0.7776], ["Y", 0.7708, 0.3905, 0.2736], ["O", 0.7778, 0.356, 0.592], ["O", 0.2625, 0.4121, 0.1976], ["Y", 0.9642, 0.089, 0.9759], ["O", 0.85, 0.9498, 0.0501], ["O", 0.9305, 0.6899, 0.1296], ["O", 0.6692, 0.4656, 0.4174], ["Y", 0.8673, 0.8263, 0.6739], ["O", 0.0648, 0.7105, 0.8752], ["Y", 0.2147, 0.5796, 0.9267], ["O", 0.9037, 0.0591, 0.5128], ["O", 0.7687, 0.1371, 0.9252], ["Be", 0.707, 0.2106, 0.8273], ["O", 0.3661, 0.633, 0.0542], ["Y", 0.4583, 0.7542, 0.929], ["O", 0.3971, 0.2232, 0.1112], ["O", 0.5826, 0.0263, 0.0731], ["O", 0.4752, 0.4272, 0.2808], ["O", 0.289, 0.5307, 0.3986], ["O", 0.1677, 0.7589, 0.1066], ["Y", 0.2088, 0.9241, 0.2381], ["Be", 0.6751, 0.0216, 0.6831], ["Y", 0.4846, 0.2316, 0.6543], ["Be", 0.2346, 0.2045, 0.379], ["O", 0.2585, 0.0347, 0.8405], ["Be", 0.4452, 0.688, 0.6669], ["O", 0.4598, 0.2205, 0.8505], ["O", 0.091, 0.5858, 0.4991], ["Y", 0.1334, 0.6921, 0.677], ["O", 0.254, 0.8954, 0.4391], ["O", 0.1623, 0.9068, 0.6749], ["Y", 0.8203, 0.4604, 0.7433], ["Y", 0.2717, 0.4563, 0.5907], ["Be", 0.615, 0.837, 0.5868], ["O", 0.7528, 0.582, 0.2246], ["O", 0.6994, 0.3486, 0.8382], ["Y", 0.1696, 0.8802, 0.939], ["O", 0.7381, 0.9257, 0.7556], ["O", 0.9037, 0.6456, 0.7281]]}, "run_times": ["r²SCAN and HSE06 on the channel's crystal in our DFT code (4 atoms): 11 s on 16 vCPUs (Intel Xeon).", "melt, quench and vibrations of the glass with PET-MAD, 6 runs (115 atoms): 3,031 to 3,134 s each on 4 vCPUs (AMD EPYC).", "r²SCAN relaxation of the glass in our DFT code, 6 runs (115 atoms): 94 to 575 s each on 16 vCPUs (AMD EPYC, Intel Xeon).", "levels of the glass in our DFT code, once with HSE06 and twice with dielectric-dependent PBE0, 6 runs (115 atoms): 187 to 398 s each on 16 vCPUs (AMD EPYC, Intel Xeon).", "melt and quench of the insulator on the channel with PET-MAD, 10 runs (292 atoms): 877 to 1,833 s each on 16 vCPUs (AMD EPYC, Intel Xeon).", "r²SCAN relaxation of the stack in our DFT code, 10 runs (382 atoms): 341 to 875 s each on 16 vCPUs (AMD EPYC, Intel Xeon)."]}